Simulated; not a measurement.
{"formula": "Sr2Cu2US5", "space_group": "C2/m", "property": "band gap", "method": {"name": "HSE06, without phonons or spin–orbit coupling", "program": "dft", "known_error": "We have no test on such magnets, and in our tests on four magnetic dioxides of actinides HSE06 missed the measured gap by 0.3 eV on average."}, "notes": ["The least direct gap is taken within one spin.", "HSE06 with spin–orbit coupling isn't set up here for magnets.", "Spin–orbit coupling, which is left out, splits a partly filled f shell, and may change this gap markedly.", "Coordinates of k are in the reciprocal axes of the conventional cell.", "The remaining notes are on the crystal's structure and ground state.", "A partly filled 5f shell has several states in r²SCAN, and a calculation can end in one that is up to 0.1 eV per atom above the lowest, with another gap and another ranking of the magnetic orders.", "The ground state's moments on uranium are the spins alone, without the orbital moments that spin–orbit coupling brings. The real moments on uranium, and their order, may be quite different, or they may vanish.", "r²SCAN puts the filled 5f levels of uranium too high and the empty ones too low, so the real gap may be much wider than r²SCAN's.", "The ground state's two gaps alone don't show whether spin–orbit coupling has inverted the bands.", "r²SCAN can choose the wrong magnetic order, or give one to a crystal that really has none."], "caution": "The crystal's structure or ground state is in some doubt; see the notes after the results.", "values": {"band_gap_eV": 1.67, "gap_type": "between opposite spins", "valence_top_at": "Γ", "conduction_bottom_at": "zone-boundary point k = (1, 0, 0)", "least_direct_gap_eV": 1.78, "least_direct_gap_at": "zone-boundary point k = (1, 0, 0)", "band_gap_with_spin_orbit_eV": null}, "structure": {"cell": {"a": 13.061, "b": 3.981, "c": 9.323, "beta": 116.04}, "sites": [["Sr", "4i", 0.1712, 0, 0.6996], ["Cu", "4i", 0.4408, 0, 0.6991], ["U", "2a", 0, 0, 0], ["S", "2d", 0, 0.5, 0.5], ["S", "4i", 0.1551, 0, 0.3065], ["S", "4i", 0.3842, 0, 0.0729]], "relaxed_in": "r²SCAN", "starting_structure": "a calculated one from the Materials Project"}, "ground_state": {"method": "r²SCAN", "program": "dft", "energy_above_hull_meV_per_atom": 0, "band_gap_eV": 0.72, "band_gap_with_spin_orbit_eV": 0.39, "magnetic_order": "ferromagnetic", "kind_of_order_is_decided_in_this_method": false}, "notes_on_the_results": {"notes": ["The valence top is in the minority spin, and the conduction bottom in the other.", "The remaining notes are on the crystal's structure and ground state.", "The magnetic order is undecided, since the lowest states are too close to rank with confidence."]}, "run_times": {"this_property": ["HSE06 single point with band energies, 2 runs (10 atoms, 36 k-points, bands at 8 k-points, spin-polarised): 4.1 to 20 min each on 16 vCPUs (AMD EPYC).", "PBEsol+U single point, 2 runs (10 atoms, 16 k-points, spin-polarised): 9 to 41 s each on 4 vCPUs (AMD EPYC).", "PBEsol+U search for the lowest filling of the orbitals (10 atoms, 16 k-points, spin-polarised, light settings): 2.1 min on 4 vCPUs (AMD EPYC).", "Together these used 6.7 vCPU-hours."]}}